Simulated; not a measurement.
{"formula": "Cu3NbS4", "space_group": "P-43m", "property": "relaxed structure and ground state", "method": {"name": "optB86b-vdW", "program": "VASP 6.6.1", "in_general": "The crystal is relaxed with density functional theory in VASP, a plane-wave PAW code, using optB86b-vdW, a nonlocal van der Waals functional, with spin. DFT starts from a learned potential's guess (PET-MAD or PET-OMat) where that lies near the starting structure, and from the starting structure too where the guess goes far. A few collinear magnetic orders are tried wherever a moment survives, and the relaxation keeps the starting symmetry unless such an order lowers it. All this is at 0 K, for perfectly ordered crystals, without zero-point energy, spin–orbit coupling or a Hubbard U. VASP gives the energies, forces and stresses, and our own optimiser moves the atoms and the cell, with the stress corrected for the finite cutoff."}, "values": {"volume_Å3_per_atom": 20.33, "density_g_per_cm3": 4.2, "formation_energy_eV_per_atom": -0.618, "band_gap_eV": 1.65, "least_direct_gap_eV": 2.07, "magnetic_order": "none"}, "structure": {"cell": {"a": 5.459}, "sites": [["Cu", "3c", 0, 0.5, 0.5], ["Nb", "1b", 0.5, 0.5, 0.5], ["S", "4e", 0.2541, 0.2541, 0.2541]], "relaxed_in": "optB86b-vdW", "starting_structure": "a measured one from the Crystallography Open Database", "before_relaxation": {"space_group": "P-43m", "cell": {"a": 5.5}, "sites": [["Cu", "3c", 0, 0.5, 0.5], ["Nb", "1b", 0.5, 0.5, 0.5], ["S", "4e", 0.2574, 0.2574, 0.2574]]}}, "measured": ["Measured at 294 K: a = 5.500 Å (Kars et al., Acta Crystallographica E, 2005; COD 2206580). The relaxed volume is 2.2% smaller. In the measured cell, the relaxed fractional coordinates put every atom within 0.04 Å of its measured place."], "notes_on_the_results": {"notes": ["Relaxed Cu₃NbS₄: space group P-43m, 8 atoms in the primitive cell, 20.33 Å³ per atom, 4.20 g/cm³", "Neighbours: Cu has 4 S at 2.35 Å and 2 Nb at 2.73 Å [CuS₄ tetrahedron]. Nb has 4 S at 2.33 Å and 6 Cu at 2.73 Å [NbS₄ tetrahedron]. S has 1 Nb at 2.33 Å and 3 Cu at 2.35 Å. The shortest Cu–Cu distance is 3.86 Å.", "Formation energy: −0.618 eV per atom, from fcc Cu (space group Fm-3m), bcc Nb (space group Im-3m) and orthorhombic S₈ (space group Fddd).", "Magnetism: no moments survive from a start with parallel spins.", "Band gap (optB86b-vdW): 1.65 eV, indirect, from R to X. The least direct gap is 2.07 eV, at X."]}, "run_times": {"this_calculation": ["VASP, optB86b-vdW single point, 2 runs (8 atoms): 33 s (32 k-points, spin-polarised, light settings) and 33 s (128 k-points) on 16 vCPUs (AMD EPYC).", "The learned potential PET-OMat, finite-difference Hessian to precondition DFT's relaxation (8 atoms): 9 s on 4 vCPUs (AMD EPYC).", "VASP, optB86b-vdW relaxation (8 atoms, 32 k-points, 3 steps): 1.7 min on 16 vCPUs (AMD EPYC).", "VASP, optB86b-vdW single point with band energies (8 atoms, 54 k-points, bands at 71 k-points): 51 s on 16 vCPUs (AMD EPYC).", "Together these used 58 vCPU-minutes."]}}